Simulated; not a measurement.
{"formula": "NaBaYWO6", "space_group": "F-43m", "property": "relaxed structure and formation energy", "method": {"name": "r²SCAN", "program": "dft", "known_error": "On oxides and halides in our tests, it missed measured formation enthalpies by 0.07 eV per atom and volumes by 1% on average. Its competing phases and elements may have used any of our builds. Put on one zero, their energies agreed within 0.13 meV per atom in nine of ten, but about one magnetic run in fifty ended in another state."}, "notes": ["A learned potential took the relaxation's first steps, and DFT finished it. No distortion of lower symmetry was looked for, except any that an order of spins or orbitals brings, so the crystal may be unstable against one.", "The values with spin–orbit coupling rest on a further run, with no atom moved. All the others leave it out.", "The hull is built from a list of measured and predicted phases of these elements, in the same method. Most of those were relaxed by a learned potential and then loosely by DFT, which in a few left the potential's cell as it was.", "In our tests the cohesive energies of 22 transition metals missed by 0.4 eV per atom on average, and a compound carries its elements' errors in proportion.", "Our list of phases has no other structure of this formula, so none was compared.", "The relaxed crystal is itself among the listed phases, one from the Materials Project.", "The gap in r²SCAN is typically 20 to 30% too narrow, by our tests."], "values": {"formation_energy_eV_per_atom": -2.934, "energy_above_hull_meV_per_atom": 44, "cohesive_energy_eV_per_atom": 6.16, "band_gap_eV": 2.95, "gap_is_direct": false, "least_direct_gap_eV": 2.98, "density_g_per_cm3": 6.15, "volume_Å3_per_atom": 14.29, "magnetic_order": "none", "formation_energy_with_spin_orbit_eV_per_atom": -2.929, "band_gap_with_spin_orbit_eV": 2.93, "least_direct_gap_with_spin_orbit_eV": 2.95, "dimensions_of_bonding": 3, "is_polar": false, "nearest_neighbours_Å": {"W–O": 1.92, "Y–O": 2.23, "Ba–O": 2.94, "Na–O": 2.94}, "neighbours": {"Na": "12 O at 2.94 Å [NaO₁₂ cuboctahedron]", "Ba": "12 O at 2.94 Å [BaO₁₂ cuboctahedron]", "Y": "6 O at 2.23 Å [YO₆ octahedron]", "W": "6 O at 1.92 Å [WO₆ octahedron]", "O": "1 W at 1.92 Å, 1 Y at 2.23 Å, 2 Ba at 2.94 Å and 2 Na at 2.94 Å"}, "shortest_distances_of_other_pairs_Å": {"Na–Y": 3.59, "Na–W": 3.59, "Ba–Y": 3.59, "Ba–W": 3.59}, "lowest_mixture_of_other_formulas": [{"formula": "Ba6Y2W3O18", "space_group": "R-3m", "share_of_atoms": 0.483, "formation_energy_eV_per_atom": -3.132, "structure_is_by_analogy": true}, {"formula": "Na2WO4", "space_group": "Fd-3m", "share_of_atoms": 0.35, "formation_energy_eV_per_atom": -2.339, "structure_is_from": "the Materials Project"}, {"formula": "Y2O3", "space_group": "Ia-3", "share_of_atoms": 0.167, "formation_energy_eV_per_atom": -3.871, "structure_is_from": "the Materials Project"}], "energy_above_that_mixture_meV_per_atom": 44}, "structure": {"cell": {"a": 8.3}, "sites": [["Na", "4a", 0, 0, 0], ["Ba", "4b", 0.5, 0.5, 0.5], ["Y", "4c", 0.25, 0.25, 0.25], ["W", "4d", 0.75, 0.75, 0.75], ["O", "24g", 0.5186, 0.25, 0.25]], "relaxed_in": "r²SCAN", "before_relaxation": {"source": "a calculated one from the Materials Project", "space_group": "F-43m", "cell": {"a": 8.414}, "sites": [["Na", "4a", 0, 0, 0], ["Ba", "4b", 0.5, 0.5, 0.5], ["Y", "4c", 0.25, 0.25, 0.25], ["W", "4d", 0.75, 0.75, 0.75], ["O", "24g", 0.5175, 0.25, 0.25]]}}, "notes_on_the_results": {"notes": ["Through its 12 O, Na shares faces with 6 Ba, 4 Y and 4 W, and corners with 12 Na. Through its 12 O, Ba shares faces with 6 Na, 4 Y and 4 W, and corners with 12 Ba. Through its 6 O, Y shares faces with 4 Na and 4 Ba, and corners with 6 W. Through its 6 O, W shares faces with 4 Na and 4 Ba, and corners with 6 Y.", "The formation energy is relative to bcc Na, bcc Ba, hcp Y (ferromagnetic in r²SCAN, unlike the real metal; the moments lower that metal by about 40 meV per Y atom), bcc W and O₂ molecules.", "No moments survive from a start with parallel spins.", "The band gap is indirect, from Γ to X. The least direct gap lies at X."]}, "run_times": {"relaxation_and_ground_state": ["The learned potential PET-MAD, first guess at the structure, which DFT may not use (10 atoms): 11 s on 4 vCPUs (AMD EPYC).", "r²SCAN single point, 3 runs (10 atoms): from 7 s (7×7×7 k-mesh) to 8 s (4×4×4 k-mesh) on 4 vCPUs (Intel Xeon), summing to 23 s.", "r²SCAN relaxation (10 atoms, 4×4×4 k-mesh, 4 steps): 16 s on 4 vCPUs (Intel Xeon Platinum 8175M).", "r²SCAN single point with band energies, 2 runs (10 atoms, 4×4×4 k-mesh): 7 s (bands at 12 k-points) and 11 s (bands at 33 k-points) on 4 vCPUs (Intel Xeon 6975P-C).", "r²SCAN+SOC single point with band energies (10 atoms, 4×4×4 k-mesh, bands at 7 k-points): 8 s on 4 vCPUs (Intel Xeon 6975P-C).", "Together these used 5.1 vCPU-minutes."]}}